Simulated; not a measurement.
{"formula": "Nb2Fe3Ru", "space_group": "R-3m", "property": "orbital make-up of the electronic states", "method": {"name": "r²SCAN, with Löwdin's projections of the states", "program": "our DFT code", "known_error": "In our tests on 61 crystals, our DFT code and VASP agreed within 0.05 eV on a centre and 1 point on a share nine times in ten, but another choice of orbitals often changes a share by 10 to 60% of itself, and typically moves a centre by 0.1 eV, or by 0.3 for an early metal's d and 0.7 for a metal's p."}, "notes": ["Our DFT code projects the states on free atoms' orbitals, made orthogonal by Löwdin's method, and our own script averages over energy, so counts and shares are approximate.", "A shell's centre is the mean energy of the middle 80% of its filled states, over all its element's atoms, and its marks are the means around their 10% and 90% points. Its count includes its share of the bonds, so a formally empty shell has one too.", "Energies are from the Fermi level, and states are counted down to −12 eV, or −17 for Nb 4d. A shell may have gaps between its marks, so its centre is a mean and needn't be a level. Weight in a distant band can pull a mark far out, and the centre too.", "Densities of states are of both spins, and are converged to about 5%, except beside narrow peaks and in dips. Those at the Fermi level are averaged over about 0.1 eV, so beside a steep edge they take in its tail.", "The rest of the states lies in shells that aren't named, such as most elements' outer s, or in no orbital, as between the atoms. Most metals' empty p shells aren't projected on, so their neighbours' counts and shares take in part of that weight.", "The remaining notes are on the crystal's structure and ground state.", "r²SCAN puts the magnetic metals Cr, Fe and Co too low in energy beside many of their compounds, so one that has been made can seem unstable, most of all where that element is among its competing phases.", "r²SCAN can give a metal moments that are too large, or that the real one lacks, and can choose the wrong order."], "values": {"filled_shells": {"Nb 4d": {"electrons_per_atom": 4.3, "centre_eV": -2.36, "lower_mark_eV": -4.8, "upper_mark_eV": -0.5}, "Fe 3d": {"electrons_per_atom": 6.7, "centre_eV": -2.93, "lower_mark_eV": -4.8, "upper_mark_eV": -1.0}, "Ru 4d": {"electrons_per_atom": 7.3, "centre_eV": -3.2, "lower_mark_eV": -5.0, "upper_mark_eV": -1.0}}, "states_at_the_fermi_level_per_eV_per_atom": 0.76, "mean_states_per_eV_per_atom_in_ranges_from_the_fermi_level": {"−1.5 to 0 eV": 0.93, "−0.3 to 0 eV": 0.85, "0 to 0.3 eV": 0.82, "0 to 1.5 eV": 1.02}, "shares_at_the_fermi_level_percent": {"Fe 3d": 37, "Nb 4d": 36, "Ru 4d": 14, "the rest": 13}, "states_at_the_fermi_level_per_eV_per_atom_of_its_element": {"Nb 4d": 0.82, "Fe 3d": 0.56, "Ru 4d": 0.64}}, "structure": {"cell": {"a": 4.871, "c": 12.431}, "sites": [["Nb", "6c", 0, 0, 0.3732], ["Fe", "9d", 0.5, 0, 0.5], ["Ru", "3a", 0, 0, 0]], "relaxed_in": "r²SCAN", "starting_structure": "a calculated one from the Alexandria database"}, "ground_state": {"method": "r²SCAN", "program": "our DFT code", "energy_above_hull_meV_per_atom": 51, "magnetic_order": "antiferromagnetic"}, "notes_on_the_results": {"notes": ["Within 1.5 eV of the Fermi level the density of states, per eV and atom and averaged over about 0.1 eV, is highest (1.45) at +0.50 eV. It stays above half of that from +0.12 to +1.03 eV. Within 1.5 eV of the Fermi level it is lowest (0.60) at −1.00 eV."]}, "run_times": {"this_property": ["Our DFT code, r²SCAN single point with density of states (12 atoms, 9×9×9 k-mesh, 16×16×16 k-mesh for the density of states, spin-polarised): 37 s on 16 vCPUs (AMD EPYC)."]}}